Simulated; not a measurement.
{"formula": "Mg2ScSe3", "space_group": "C2/m", "property": "magnetic moments under pressure", "method": {"name": "r²SCAN, from cells of slightly less and more volume with the shape and atoms relaxed, at 0 K", "program": "dft", "known_error": "In our tests of r²SCAN on three strongly magnetic metals, the net moment's fall with pressure was within 12% of the measured one in two of them, but three times too small in YFe₂, and in 29 crystals whose d ln m/d ln V was 1 or more, another meta-GGA found no magnetic order in half, and typically differed by a factor of two in the rest."}, "notes": ["The remaining notes are on the crystal's structure and ground state.", "r²SCAN can give a metal moments that are too large, or that the real one lacks, and can choose the wrong order."], "caution": "The crystal's structure or ground state is in some doubt; see the notes after the results.", "structure": {"cell": {"a": 14.495, "b": 3.848, "c": 9.316, "beta": 105.46}, "sites": [["Mg", "4i", 0.1655, 0, 0.8337], ["Mg", "4i", 0.3321, 0, 0.665], ["Sc", "2a", 0, 0, 0], ["Sc", "2d", 0, 0.5, 0.5], ["Se", "4i", 0.1408, 0, 0.5303], ["Se", "4i", 0.1966, 0, 0.1414], ["Se", "4i", 0.4742, 0, 0.198]], "relaxed_in": "r²SCAN", "starting_structure": "a calculated one from the Alexandria database"}, "values": {"log_moment_slope_with_log_volume": 1.27, "hydrostatic_bulk_modulus_GPa": 67.3}, "ground_state": {"method": "r²SCAN", "program": "dft", "energy_above_hull_meV_per_atom": 93, "magnetic_order": "antiferromagnetic"}, "notes_on_the_results": {"notes": ["With 2% less and more volume (steps of 0.02 in ln V), and the shape and atoms relaxed, in the same magnetic order, the pressure changes by +1.40 and −1.29 GPa, which is a bulk modulus of 67.3 GPa. Each 1% of volume changes a by 0.28%, b by 0.40% and c by 0.29%, and the angles too.", "The integral of the spin density's size, which is 0.11 μB per atom, changes by −2.70% when squeezed and by +2.38% when stretched, so d ln m/d ln V is 1.27.", "The remaining notes are on the crystal's structure and ground state.", "In its magnetic order, a distortion shifts atoms by up to 0.03 Å, which is averaged out in the structure that is given."]}, "run_times": {"this_property": ["r²SCAN relaxation in a fixed cell, 9 runs (48 atoms, 100 k-points, spin-polarised): from 4.3 min (1 step) to 15 min (4 steps) on 16 vCPUs (Intel Xeon), summing to 97 min."]}}